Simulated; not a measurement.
{"formula": "Ca3Mg2Cu2P4", "space_group": "P-3m1", "property": "relaxed structure and formation energy", "method": {"name": "r²SCAN", "program": "dft", "known_error": "On compounds other than oxides and halides in our tests, it missed measured formation enthalpies by 0.06 eV per atom and volumes by 1.6% on average. Its competing phases and elements may have used one too. Put on one zero, their energies agreed within 0.13 meV per atom in nine of ten, but about one magnetic run in fifty ended in another state."}, "notes": ["A learned potential took the relaxation's first steps, and DFT finished it. No distortion of lower symmetry was looked for, except any that an order of spins or orbitals brings, so the crystal may be unstable against one.", "The hull is built from a list of measured and predicted phases of these elements, in the same method. Most of those were relaxed by a learned potential and then loosely by DFT, which in a few left the potential's cell as it was.", "In our tests the cohesive energies of 22 transition metals missed by 0.4 eV per atom on average, and a compound carries its elements' errors in proportion.", "A label such as Ca1 counts that element's sites, in the structure's order.", "Our list of phases has no other structure of this formula, so none was compared."], "caution": "Some of these results are doubtful; see the notes after them.", "structure": {"cell": {"a": 4.104, "c": 14.827}, "sites": [["Ca", "1a", 0, 0, 0], ["Ca", "2c", 0, 0, 0.2617], ["Mg", "2d", "1/3", "2/3", 0.4369], ["Cu", "2d", "1/3", "2/3", 0.8685], ["P", "2d", "1/3", "2/3", 0.1309], ["P", "2d", "1/3", "2/3", 0.6175]], "relaxed_in": "r²SCAN", "before_relaxation": {"source": "a calculated one, made by putting other elements into a structure from the Materials Project or the Crystallography Open Database and relaxing it with the learned potential PET-OMat", "space_group": "P-3m1", "cell": {"a": 4.124, "c": 14.853}, "sites": [["Ca", "1a", 0, 0, 0], ["Ca", "2c", 0, 0, 0.2623], ["Mg", "2d", "1/3", "2/3", 0.4367], ["Cu", "2d", "1/3", "2/3", 0.868], ["P", "2d", "1/3", "2/3", 0.1312], ["P", "2d", "1/3", "2/3", 0.6181]]}}, "values": {"formation_energy_eV_per_atom": -1.049, "energy_above_hull_meV_per_atom": 16, "cohesive_energy_eV_per_atom": 3.87, "band_gap_eV": 0.55, "gap_is_direct": false, "least_direct_gap_eV": 1.56, "density_g_per_cm3": 3.22, "volume_Å3_per_atom": 19.66, "magnetic_order": "none", "dimensions_of_bonding": 3, "is_polar": false, "nearest_neighbours_Å": {"Cu–P": 2.37, "Mg–P": 2.5, "Ca–P": 2.97}, "neighbours": {"Ca1": "6 P at 3.06 Å and 6 Cu at 3.07 Å [CaP₆ octahedron, angles 84 to 96°]", "Ca2": "6 P (3 at 2.97 and 3 at 3.06 Å) and 3 Cu at 3.06 Å [CaP₆ octahedron, angles 84 to 94°]", "Mg": "4 P (3 at 2.50 and 1 at 2.68 Å) [MgP₄ tetrahedron]", "Cu": "3 P at 2.37 Å and 6 Ca (3 at 3.06 and 3 at 3.07 Å) [CuP₃ trigonal plane]", "P1": "3 Cu at 2.37 Å and 6 Ca at 3.06 Å", "P2": "4 Mg (3 at 2.50 and 1 at 2.68 Å) and 3 Ca at 2.97 Å"}, "shortest_distances_of_other_pairs_Å": {"Mg–Mg": 3.02, "Ca–Mg": 3.52, "Ca–Ca": 3.88}, "lowest_mixture_of_other_formulas": [{"formula": "CaCuP", "space_group": "P6_3/mmc", "share_of_atoms": 0.545, "formation_energy_eV_per_atom": -0.997, "structure_is_from": "the Materials Project"}, {"formula": "CaMg2P2", "space_group": "P-3m1", "share_of_atoms": 0.455, "formation_energy_eV_per_atom": -1.145, "structure_is_by_analogy": true}], "energy_above_that_mixture_meV_per_atom": 16}, "notes_on_the_results": {"notes": ["With a gap as narrow as this crystal's, r²SCAN can put the wrong valley lowest, as it does in Ge.", "Through its 6 P, Ca1 shares faces with 2 Ca, edges with 6 Ca and 6 Cu, and corners with 12 Ca (Ca–P–Ca 134°) and 6 Cu. Through its 6 P, Ca2 shares a face with 1 Ca, edges with 6 Ca, 3 Mg and 3 Cu, and corners with 6 Ca (Ca–P–Ca 134°), 6 Mg and 3 Cu. Through its 4 P, Mg shares edges with 3 Ca and 3 Mg, and corners with 6 Ca and 6 Mg (Mg–P–Mg 110°). Through its 3 P, Cu shares edges with 6 Ca, and corners with 6 Ca and 6 Cu (Cu–P–Cu 120°).", "The formation energy is relative to fcc Ca, hcp Mg, fcc Cu and black P (measured enthalpies usually start from red P or else from white P, which lies higher).", "No moments survive from a start with parallel spins.", "The band gap is indirect, from Γ to a point near k = (0.49, 0, 0.25). The least direct gap lies at Γ. Here k is in the reciprocal axes of the conventional cell.", "At its size, the gap in r²SCAN is typically 20 to 40% too narrow, by our tests, and can be under half the real one."]}, "run_times": {"relaxation_and_ground_state": ["The learned potential PET-MAD, first guess at the structure, which DFT may not use (11 atoms): 14 s on 4 vCPUs (AMD EPYC).", "r²SCAN single point, 3 runs (11 atoms): from 12 s (72 k-points, spin-polarised) to 20 s (288 k-points) on 4 vCPUs (AMD EPYC), summing to 46 s.", "r²SCAN relaxation (11 atoms, 98 k-points, 5 steps): 16 s on 4 vCPUs (AMD EPYC).", "r²SCAN single point with band energies (11 atoms, 144 k-points, bands at 96 k-points): 8 s on 16 vCPUs (AMD EPYC).", "r²SCAN single point with band energies (11 atoms, 144 k-points, bands at 19 k-points): 12 s on 4 vCPUs (AMD EPYC).", "Together these used 8.0 vCPU-minutes."]}}